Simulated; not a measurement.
{"formula": "S", "space_group": "Cc", "property": "electric field gradients and quadrupole couplings", "method": {"name": "r²SCAN+rVV10", "program": "dft", "known_error": "In our tests on 74 crystals, 83 quadrupole couplings of various elements lay typically 10% from the measured ones, and within 25% four times in five, though small ones can be far off."}, "notes": ["The gradients are for atoms at rest. Vzz is the tensor's principal value of largest size. A coupling is the size of eQVzz/h, for the isotope's tabulated quadrupole moment Q (Stone, IAEA, INDC(NDS)-0833, 2021). A site's number counts its element's sites in the structure's order.", "The remaining notes are on the crystal's structure and ground state.", "Another structure of this formula, a measured one (COD 9011362) in space group Fddd, made of separate S₈ molecules, lies 84 meV per atom below the crystal.", "The gap in r²SCAN+rVV10 is typically 20 to 30% too narrow, by our tests."], "values": {"sites": {"S1": {"Vzz_1e21_V_per_m2": -26.6, "asymmetry": 0.57, "Vzz_axis": "at 88° to its shortest bond (to S)", "isotope": "33S", "quadrupole_coupling_size_MHz": 44.6, "highest_NQR_line_MHz": 23.5}, "S2": {"Vzz_1e21_V_per_m2": -26.4, "asymmetry": 0.57, "Vzz_axis": "at 87° to its shortest bond (to S)", "isotope": "33S", "quadrupole_coupling_size_MHz": 44.4, "highest_NQR_line_MHz": 23.4}, "S3": {"Vzz_1e21_V_per_m2": -26.9, "asymmetry": 0.57, "Vzz_axis": "at 89° to its shortest bond (to S)", "isotope": "33S", "quadrupole_coupling_size_MHz": 45.2, "highest_NQR_line_MHz": 23.8}, "S4": {"Vzz_1e21_V_per_m2": -26.4, "asymmetry": 0.54, "Vzz_axis": "at 86° to its shortest bond (to S)", "isotope": "33S", "quadrupole_coupling_size_MHz": 44.3, "highest_NQR_line_MHz": 23.2}, "S5": {"Vzz_1e21_V_per_m2": -25.8, "asymmetry": 0.51, "Vzz_axis": "at 86° to its shortest bond (to S)", "isotope": "33S", "quadrupole_coupling_size_MHz": 43.4, "highest_NQR_line_MHz": 22.6}}}, "structure": {"cell": {"a": 7.655, "b": 14.708, "c": 5.772, "beta": 113.18}, "sites": [["S", "4a", 0, 0.0422, 0], ["S", "4a", 0.1168, 0.3323, 0.4725], ["S", "4a", 0.2106, 0.2004, 0.5088], ["S", "4a", 0.3294, 0.1707, 0.8895], ["S", "4a", 0.3532, 0.4411, 0.1334]], "relaxed_in": "r²SCAN+rVV10", "starting_structure": "a calculated one from the Open Quantum Materials Database"}, "ground_state": {"method": "r²SCAN+rVV10", "program": "dft", "energy_above_hull_meV_per_atom": 84, "magnetic_order": "none"}, "notes_on_the_results": {"notes": ["By Löwdin's projections, S1's p orbital along the axis of Vzz holds 1.82 electrons, and the two across it 1.13 each on average; S2's p orbital along the axis of Vzz holds 1.83 electrons, and the two across it 1.13 each on average; S3's p orbital along the axis of Vzz holds 1.84 electrons, and the two across it 1.13 each on average. These counts move charge from anions to cations, so they compare only between sites with like neighbours, and to about 0.03 electron. In our tests such counts followed large changes of a gradient, but not always those of about 10%."]}, "run_times": {"this_property": ["r²SCAN+rVV10 single point with electric field gradients (10 atoms, 144 k-points): 7 s on 16 vCPUs (AMD EPYC).", "r²SCAN+rVV10 single point (10 atoms, 144 k-points): 9 s on 16 vCPUs (AMD EPYC).", "Together these used 4.3 vCPU-minutes."]}}